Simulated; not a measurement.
{"material": "P6₃/mmc V₂AlC(0001) on I4/mcm Co₂B(101)", "family": "joints between two conductors", "design": {"substrate": "Co2B", "film": "V2AlC", "fit": 1}, "method": "One abrupt interface between two stoichiometric slabs in vacuum, at 0 K, with the film strained to the substrate. Indices are on the axes of each space group's standard setting. Each crystal was relaxed beforehand in r²SCAN+rVV10 in VASP. The learned potential PET-MAD ranked its faces and endings, and with D3 chose the arrangement, and but for magnetic metals and some other magnets set the film's thinning and inner displacements and each slab's far face, which DFT holds as they are. r²SCAN+rVV10 in our DFT code (PAW, 480 eV, dipole correction) relaxed up to 6 Å on each side of the interface, and the same atoms of each slab alone, for up to three pairs of endings. The values are those of the pair with the highest work of separation less the cost of its two cuts, which is the potential's less what the bare slabs gain in DFT.", "check_against_measurements": {"summary": "The works were compared with published values for 30 pairs. The 6 pairs of solid elements, whose values rest on estimated surface energies, were 0.27 J/m² off (root mean square), but the 24 of a metal on a carbide, nitride or boride, mostly measured as liquid drops and then raised by 28% (the median by which the solid metals' calculated surface energies exceed their liquids' measured surface tensions), were 1.3 J/m² too high on average, and their differences hardly beat predicting none (1.15 against 1.26 J/m²). The work functions of 41 faces, nearly all of elements, were 0.31 eV off, and 0.11 eV too low on average. Works between other compounds, and the distance, are unchecked. About a fifth of the library was added after this comparison: most of its magnets, ordered alloys and semimetals, every crystal of over 24 atoms, and those with Pr, Nd or a noble gas.", "properties": {"work of separation": {"bar": "missed, with an error in a change of 1.18 J/m², against a bar of 0.45 and 1.44 for predicting no change", "least_change_taken_as_resolved": "1.45 J/m²"}, "contact potential": {"bar": "missed, with an error in a change of 0.41 eV, against a bar of 0.30 and 0.82 for predicting no change", "least_change_taken_as_resolved": "0.45 eV"}}}, "warnings": ["Nothing tests how far the two crystals would react in time, or whether this interface could be grown. Other faces, endings or oxygen contents can give very different values."], "substrate": {"formula": "Co2B", "space_group": "I4/mcm", "lattice_lengths_A": [4.914, 4.914, 4.244], "face": "(101)", "cells_in_the_ending": 1, "outer_planes_before_relaxing": "CoB, Co at 0.5 Å, CoB at 1.7 Å, Co at 2.1 Å", "on_the_relaxed_bare_face": "each element's outermost atom lies at a depth of 0.0 Å for Co and 0.3 Å for B", "bare_work_function_eV": 4.51}, "film": {"formula": "V2AlC", "space_group": "P6_3/mmc", "lattice_lengths_A": [2.88, 2.88, 13.097], "face": "(0001)", "cells_in_the_ending": 1, "outer_planes_before_relaxing": "V, C at 1.1 Å, V at 2.3 Å", "on_the_relaxed_bare_face": "each element's outermost atom lies at a depth of 0.0 Å for V, 1.1 Å for C and 4.4 Å for Al", "note": "The lattice lengths are the unstrained crystal's, and the bare levels the strained film's.", "bare_work_function_eV": 5.01}, "fit": "7 cells of V₂AlC(0001) on 3 of Co₂B(101), with [1-100] along [010], in 47.9 Å² and 119 atoms; the film is strained by −1.5% and −3.4% in the plane and +1.4% along its normal", "values": {"work_of_separation_J_per_m2": 5.8, "shortest_distance_across_A": 2.22, "contact_potential_eV": 0.49}, "standard_errors": {}, "definitions": {"work_of_separation_J_per_m2": "The energy to part the interface into two relaxed slabs, with the film still strained.", "shortest_distance_across_A": "The shortest distance between an atom of the substrate and one of the film.", "contact_potential_eV": "The film's work function less the substrate's, on the bare faces that join."}, "search": ["the learned potential PET-MAD, with D3's dispersion, relaxed 32 placings of 2 pairs of endings, and has a work of separation of 5.85 J/m² for this one", "Co₂B ends, before relaxing and in one cell of its face, in CoB, Co at 0.5 Å, CoB at 1.7 Å, Co at 2.1 Å", "V₂AlC ends, before relaxing and in one cell of its face, in V, C at 1.1 Å, V at 2.3 Å", "the potential has no spin, and was given Ni in place of Co", "in the search, ferromagnetic Co₂B kept its bulk's structure throughout"], "other_endings": [], "bonding": "shortest distance across 2.22 Å (V–B, the film's atom first); contacts within 1.17 times their covalent radii and 0.7 Å of both atoms' shortest: V–B 14.6 per nm² at 2.22–2.65 Å, V–Co 35.5 per nm² at 2.27–3.18 Å", "structure": {"cell_A": [[-2.965, 3.918, 0.0], [-6.283, -7.836, 0.0], [0.0, 0.0, 38.4]], "symbols": "Co B Co Co B Co Co B Co Co B Co Co B Co Co B Co Co B Co Co B Co Co B Co Co B Co Co B Co Co B Co Co B Co Co B Co Co B Co Co B Co Co B Co Co B Co Co B Co Co B Co Co B Co Al V C V Al V C V Al V C V Al V C V Al V C V Al V C V Al V C V Al V C V Al V C V Al V C V Al V C V Al V C V Al V C V Al V C V", "substrate_atoms": 63, "positions_from_the_learned_potential_A": [[-3.1, -0.3, 7.66], [-3.17, -2.4, 7.92], [-4.1, 2.02, 8.18], [-5.2, 0.18, 9.26], [-4.27, -3.23, 9.53], [-3.24, -1.41, 9.79], [-4.2, 1.94, 10.87], [-0.2, -0.15, 11.13], [-3.34, -3.57, 11.39], [-3.34, -1.49, 12.48], [-1.31, -0.99, 12.74], [-4.34, 0.83, 13.0], [-3.45, -3.65, 14.08], [-2.41, -1.83, 14.34], [-3.34, 2.59, 14.61], [-4.45, 0.75, 15.69], [-3.52, -2.66, 15.95], [-2.48, -0.84, 16.21], [-3.45, 2.51, 17.29], [-4.62, -3.5, 17.56], [-2.59, -3.0, 17.82], [-8.27, -4.22, 7.66], [-2.06, 1.52, 7.92], [-6.31, -5.81, 8.18], [-1.13, 0.18, 9.26], [-3.17, 0.68, 9.53], [-2.13, 2.51, 9.79], [-6.41, -5.89, 10.87], [-5.38, -4.07, 11.13], [-2.24, 0.35, 11.39], [-2.24, 2.43, 12.48], [-6.48, -4.91, 12.74], [-6.55, -7.0, 13.0], [-2.34, 0.27, 14.08], [-7.59, -5.74, 14.34], [-5.55, -5.24, 14.61], [-6.66, -7.08, 15.69], [-2.41, 1.26, 15.95], [-7.66, -4.76, 16.21], [-5.66, -5.32, 17.29], [-3.52, 0.42, 17.56], [-1.48, 0.92, 17.82], [-4.2, -4.22, 7.66], [-7.24, -2.4, 7.92], [-5.2, -1.89, 8.18], [-6.31, -3.74, 9.26], [-8.34, -3.23, 9.53], [-4.34, -5.33, 9.79], [-5.31, -1.97, 10.87], [-4.27, -0.15, 11.13], [-7.41, -3.57, 11.39], [-4.45, -5.41, 12.48], [-5.38, -0.99, 12.74], [-5.45, -3.08, 13.0], [-7.52, -3.65, 14.08], [-6.48, -1.83, 14.34], [-4.45, -1.32, 14.61], [-5.55, -3.17, 15.69], [-7.59, -2.66, 15.95], [-6.55, -0.84, 16.21], [-4.55, -1.4, 17.29], [-8.7, -3.5, 17.56], [-6.66, -3.0, 17.82], [-3.44, -2.98, 30.74], [-5.05, -3.16, 28.53], [-4.44, -1.67, 27.39], [-3.45, -2.97, 26.23], [-5.06, -3.15, 24.06], [-3.45, -2.97, 21.88], [-4.4, -1.66, 20.74], [-5.03, -3.14, 19.62], [-5.66, -4.66, 30.74], [-7.27, -4.84, 28.53], [-6.66, -3.35, 27.39], [-5.67, -4.65, 26.23], [-7.28, -4.83, 24.06], [-5.68, -4.65, 21.88], [-6.68, -3.35, 20.73], [-7.34, -4.83, 19.49], [-6.03, -1.86, 30.74], [-7.65, -2.04, 28.53], [-4.07, -4.47, 27.39], [-6.05, -1.85, 26.23], [-7.66, -2.03, 24.06], [-6.05, -1.85, 21.88], [-4.07, -4.47, 20.71], [-7.7, -2.06, 19.62], [-1.6, 1.5, 30.74], [-3.21, 1.31, 28.53], [-2.6, 2.81, 27.39], [-1.61, 1.5, 26.23], [-3.22, 1.33, 24.06], [-1.6, 1.51, 21.9], [-2.58, 2.79, 20.78], [-3.24, 1.33, 19.62], [-8.25, -3.54, 30.74], [-0.62, 0.19, 28.53], [-6.29, -6.15, 27.39], [-8.26, -3.53, 26.23], [-0.63, 0.21, 24.06], [-8.25, -3.54, 21.91], [-6.31, -6.14, 20.75], [-0.58, 0.16, 19.69], [-3.81, -0.18, 30.74], [-5.43, -0.37, 28.53], [-4.81, 1.13, 27.39], [-3.83, -0.17, 26.23], [-5.44, -0.35, 24.06], [-3.82, -0.18, 21.9], [-4.83, 1.13, 20.73], [-5.4, -0.41, 19.64], [-1.22, -1.3, 30.74], [-2.83, -1.48, 28.53], [-2.22, 0.01, 27.39], [-1.23, -1.29, 26.23], [-2.85, -1.47, 24.06], [-1.25, -1.31, 21.91], [-2.22, 0.03, 20.77], [-2.81, -1.38, 19.52]], "relaxed_positions_A": [[-3.1, -0.3, 7.66], [-3.17, -2.4, 7.92], [-4.1, 2.02, 8.18], [-5.2, 0.18, 9.26], [-4.27, -3.23, 9.53], [-3.24, -1.41, 9.79], [-4.2, 1.94, 10.87], [-0.2, -0.15, 11.13], [-3.34, -3.57, 11.39], [-3.34, -1.49, 12.48], [-1.31, -0.99, 12.74], [-4.34, 0.83, 13.0], [-3.44, -3.65, 14.07], [-2.41, -1.84, 14.37], [-3.35, 2.61, 14.61], [-4.42, 0.74, 15.7], [-3.53, -2.68, 15.93], [-2.49, -0.82, 16.26], [-3.48, 2.56, 17.44], [-4.55, -3.53, 17.39], [-2.6, -2.96, 17.72], [-8.27, -4.22, 7.66], [-2.06, 1.52, 7.92], [-6.31, -5.81, 8.18], [-1.13, 0.18, 9.26], [-3.17, 0.68, 9.53], [-2.13, 2.51, 9.79], [-6.41, -5.89, 10.87], [-5.38, -4.07, 11.13], [-2.24, 0.35, 11.39], [-2.24, 2.43, 12.48], [-6.48, -4.91, 12.74], [-6.55, -7.0, 13.0], [-2.34, 0.26, 14.09], [-7.6, -5.77, 14.39], [-5.56, -5.27, 14.6], [-6.64, -7.1, 15.74], [-2.44, 1.31, 15.91], [-7.67, -4.75, 16.27], [-5.65, -5.3, 17.39], [-3.58, 0.29, 17.71], [-1.56, 0.98, 17.73], [-4.2, -4.22, 7.66], [-7.24, -2.4, 7.92], [-5.2, -1.89, 8.18], [-6.31, -3.74, 9.26], [-8.34, -3.23, 9.53], [-4.34, -5.33, 9.79], [-5.31, -1.97, 10.87], [-4.27, -0.15, 11.13], [-7.41, -3.57, 11.39], [-4.45, -5.41, 12.48], [-5.38, -0.99, 12.74], [-5.45, -3.08, 13.0], [-7.53, -3.68, 14.09], [-6.48, -1.83, 14.32], [-4.43, -1.31, 14.6], [-5.53, -3.19, 15.6], [-7.61, -2.65, 15.95], [-6.52, -0.88, 16.18], [-4.59, -1.45, 17.34], [-8.62, -3.49, 17.75], [-6.59, -2.98, 17.68], [-3.44, -2.97, 30.72], [-5.05, -3.15, 28.51], [-4.44, -1.66, 27.36], [-3.45, -2.96, 26.2], [-5.06, -3.14, 24.04], [-3.46, -2.97, 21.84], [-4.41, -1.67, 20.7], [-5.03, -3.16, 19.54], [-5.66, -4.64, 30.72], [-7.27, -4.83, 28.51], [-6.66, -3.34, 27.36], [-5.67, -4.64, 26.2], [-7.28, -4.82, 24.04], [-5.66, -4.64, 21.85], [-6.65, -3.36, 20.7], [-7.34, -4.81, 19.44], [-6.03, -1.85, 30.72], [-7.64, -2.03, 28.51], [-4.06, -4.46, 27.36], [-6.04, -1.84, 26.2], [-7.65, -2.02, 24.04], [-6.04, -1.85, 21.84], [-4.05, -4.48, 20.66], [-7.68, -2.08, 19.57], [-1.59, 1.51, 30.72], [-3.21, 1.33, 28.51], [-2.59, 2.82, 27.36], [-1.61, 1.52, 26.2], [-3.22, 1.34, 24.04], [-1.6, 1.53, 21.89], [-2.58, 2.82, 20.77], [-3.22, 1.35, 19.63], [-8.25, -3.53, 30.72], [-0.61, 0.21, 28.51], [-6.28, -6.13, 27.36], [-8.26, -3.52, 26.2], [-0.62, 0.22, 24.04], [-8.24, -3.52, 21.88], [-6.3, -6.12, 20.72], [-0.6, 0.2, 19.66], [-3.81, -0.17, 30.72], [-5.42, -0.35, 28.51], [-4.81, 1.14, 27.36], [-3.82, -0.16, 26.2], [-5.43, -0.34, 24.04], [-3.83, -0.17, 21.88], [-4.83, 1.15, 20.72], [-5.37, -0.38, 19.55], [-1.22, -1.29, 30.72], [-2.83, -1.47, 28.51], [-2.22, 0.02, 27.36], [-1.23, -1.28, 26.2], [-2.84, -1.46, 24.04], [-1.25, -1.29, 21.89], [-2.23, 0.04, 20.76], [-2.81, -1.38, 19.48]], "largest_force_eV_per_A": 0.056}, "run_times": ["structure search with the learned potential PET-MAD and D3 (119 atoms): 186 s on 16 vCPUs (AMD EPYC).", "r²SCAN+rVV10 relaxation of a slab in our DFT code, 3 runs (56 to 119 atoms): 37 to 2,930 s each on 16 vCPUs (AMD EPYC, Intel Xeon).", "r²SCAN+rVV10 single point of a slab in our DFT code (119 atoms): 858 s on 60 vCPUs (Intel Xeon).", "r²SCAN+rVV10 single point of a slab in our DFT code, 2 runs (56 to 63 atoms): 118 to 279 s each on 16 vCPUs (AMD EPYC, Intel Xeon)."]}